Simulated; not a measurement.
{"formula": "La6CAs2", "space_group": "P2_1/c", "property": "magnetic ground state among collinear orders", "method": {"name": "r²SCAN+rVV10", "program": "dft", "known_error": "On metals with no moment on V to Ni or in an f shell in our tests, it told rightly whether a magnet has a net moment or is an antiferromagnet in 4 of 7, gave moments to 7 of 18 that have no magnetic order, and made weak magnets' moments several times too large. Its competing phases and elements may have used any of our builds. Put on one zero, their energies agreed within 0.13 meV per atom in nine of ten, but about one magnetic run in fifty ended in another state."}, "notes": ["The moments are spins alone, and a site's is that within a sphere whose radius is about 0.4 of its atom's shortest bond.", "A label such as La3 counts that element's sites, in the structure's order."], "caution": "Some of these results are doubtful; see the notes after them.", "structure": {"cell": {"a": 6.616, "b": 7.934, "c": 11.763, "beta": 122.51}, "sites": [["La", "4e", 0.1199, 0.0279, 0.2496], ["La", "4e", 0.1895, 0.7003, 0.0498], ["La", "4e", 0.3805, 0.1681, 0.0458], ["C", "2a", 0, 0, 0], ["As", "4e", 0.3236, 0.1171, 0.7483]], "relaxed_in": "r²SCAN+rVV10", "starting_structure": "a calculated one from the Alexandria database"}, "values": {"magnetic_order": "antiferromagnetic", "kind_of_order_is_decided_in_this_method": true, "net_moment_μB_per_formula_unit": 0.0, "site_moments_μB": {"La3": [0.03, -0.03]}, "list_of_orders": [{"order": "the ground state's order (spins opposed in all of the La3–La3 pairs at 3.54 Å and all at 5.25 Å)", "energy_meV_per_magnetic_atom": -19.5}, {"order": "spins opposed in none of the La3–La3 pairs at 3.54 Å and all at 5.25 Å", "energy_meV_per_magnetic_atom": -18.1}, {"order": "spins opposed in none of the La3–La3 pairs at 3.54 Å, all of the La2–La2 pairs at 5.22 Å and all of the La3–La3 pairs at 5.25 Å", "energy_meV_per_magnetic_atom": -16.9}, {"order": "spins opposed in all of the La2–La3 pairs at 3.44 Å, none of the La3–La3 pairs at 3.54 Å, all of the La1–La2 pairs at 3.68 Å, none of the La1–La3 pairs at 3.74 Å, none of the La2–La2 pairs at 5.22 Å and none of the La3–La3 pairs at 5.25 Å", "energy_meV_per_magnetic_atom": -10.5}, {"order": "parallel spins", "energy_meV_per_magnetic_atom": 0}]}, "ground_state": {"method": "r²SCAN+rVV10", "program": "dft", "energy_above_hull_meV_per_atom": null}, "notes_on_the_results": {"notes": ["By their coarse meshes of k-points, the list's energies can be several meV off.", "Spins are opposed in all of the La3–La3 pairs at 3.55 Å. Each spin is spread over several atoms or lies between them. The spin density's absolute value adds up to 2.72 μB per formula unit, and the moments within atomic spheres, without their signs, to 0.07. The state that counts as parallel spins has a net moment of 0.78 μB per formula unit, though part of that state's own spin density is opposed, so that its absolute value adds up to 2.49. DFT often gives a metal weak moments that the real one lacks, so this one's may not be real.", "This is the lowest state found from 25 collinear starts. The list's distances and energies, per magnetic atom, are from rougher runs with fewer k-points, on the structure relaxed from parallel spins. With the two compared states relaxed and with the full k-points, this state lies 26 meV per magnetic atom below parallel spins. Most of the moment lies outside the spheres of the atoms that count as magnetic, so these energies aren't couplings between those atoms' spins. The list leaves out the starts that lost their opposed spins, or that were compared only on other k-points, and some higher states. The atoms that count as magnetic here are 1/3 of the La."]}}